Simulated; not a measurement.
{"material": "amorphous Al₅₆Hf₂₃La₁₆Sr₅ oxide", "family": "amorphous high-κ oxides", "design": {"base": "Al", "second": "La", "second_percent": 16, "third": "Sr", "third_percent": 5, "fourth": "Hf", "fourth_percent": 23, "nitrogen": 0}, "nominal_atomic_percent": {"Al": 21.62, "Hf": 8.88, "La": 6.18, "O": 61.39, "Sr": 1.93}, "method": "One cell of this glass, which learned potentials quenched from the melt and DFT then relaxed. One cell's values scatter about the glass's. Springs kept the hot anions from pairing. So fast a quench leaves more disorder than a real glass has, and the composition may really crystallise or unmix. VASP then calculated the cells in r²SCAN+rVV10 at one k-point, without spin. A cell counts as relaxed if no force is over 0.15 eV/Å. A learned potential proposes how the ions follow a strain or a field, and directions in which it slides are pinned. That can leave one cell's modulus a fifth too high. The moduli are Voigt's averages, an upper bound. Neighbours are counted within 1.32 times the cation's usual distance to its three nearest anions, and their means are over the cations. The mean bond length averages each kind of bond's median. The formation energy is from the elements' crystals and molecules, whose runs had their own cutoff and k-meshes, with no correction. The electrons' responses are plain r²SCAN's. The spectrum is of independent electrons on a finer mesh, with the empty bands raised by HSE06's shift. Tauc's line is fitted where α is 30,000 to 200,000 per cm, and no gap is given where it ends well below the cells' lowest transitions. The index is at 633 nm, from ε∞ in a finite field, with that spectrum's dispersion.", "check_against_measurements": {"summary": "Against measurements on dense films and bulk glasses of oxides and oxynitrides, this method's mean error, and its root-mean-square error in a change, were: density 1% low and 5% (45 cases); Young's modulus 18% low and 21% (29 cases); index 1% high and 3% (34 cases); dielectric constant κ 3% low and 37% (76 cases); Tauc gap 13% low and 23% (31 cases, and 1 with no value). Over amorphous materials of all sorts, they were 1% high and 2% for 50 bond lengths, and 1% high and 13% for 53 coordination numbers. No formation energy or thermal conductivity was compared.", "properties": {"density": {"bar": "met", "least_change_taken_as_resolved": "12%"}, "Young's modulus": {"bar": "missed, with an error in a change of 21% (23% among films), against a bar of 11% and 64% for predicting no change", "least_change_taken_as_resolved": "26%"}, "refractive index": {"bar": "missed, with an error in a change of 4.1% among films, against a bar of 3.5% and 19% for predicting no change", "least_change_taken_as_resolved": "7%"}, "dielectric constant κ": {"bar": "missed, with an error in a change of 37% (45% among films), against a bar of 15% and 90% for predicting no change", "least_change_taken_as_resolved": "57%"}, "Tauc gap": {"bar": "missed, with an error in a change of 23%, against a bar of 9% and 39% for predicting no change", "least_change_taken_as_resolved": "26%"}, "mean bond length": {"bar": "missed, with an error in a change of 2.7% among films, against a bar of 2% and 22% for predicting no change", "least_change_taken_as_resolved": "4%"}, "mean coordination number": {"bar": "missed, with an error in a change of 13% (15% among films), against a bar of 10% and 69% for predicting no change", "least_change_taken_as_resolved": "17%"}}}, "atoms_in_the_cell": {"Al": 22, "Hf": 9, "La": 6, "O": 62, "Sr": 2}, "density_g_per_cm3": 5.583, "youngs_modulus_gpa": 136.617, "mean_coordination": 5.538, "mean_bond_length_angstrom": 2.077, "formation_energy_ev_per_atom": -3.456, "bulk_modulus_gpa": 112.962, "shear_modulus_gpa": 52.608, "failures": [], "structure_from_the_learned_potential": {"cubic_cell_side_angstrom": 10.802, "positions_angstrom": {"Al": [[1.693, 10.09, 3.45], [1.865, 9.892, 8.644], [5.516, 4.36, 3.54], [1.393, 1.057, 0.778], [7.261, 4.765, 0.802], [6.16, 7.438, 2.515], [1.727, 8.665, 0.857], [7.229, 1.534, 10.616], [2.568, 8.422, 6.33], [4.27, 9.367, 3.34], [7.436, 9.796, 2.077], [3.407, 2.749, 6.587], [3.706, 1.688, 3.649], [7.356, 7.741, 9.944], [3.605, 6.731, 2.07], [0.808, 2.213, 3.697], [9.516, 8.596, 3.389], [4.123, 10.565, 5.991], [10.477, 6.177, 1.448], [0.975, 6.944, 4.038], [5.751, 7.439, 7.495], [4.042, 6.565, 5.105]], "Hf": [[4.994, 5.906, 10.121], [0.653, 1.914, 8.892], [6.726, 1.223, 7.871], [7.127, 9.79, 5.481], [6.46, 4.313, 6.55], [0.568, 4.31, 6.249], [7.139, 1.848, 3.184], [2.411, 4.284, 1.907], [9.967, 3.118, 0.915]], "La": [[8.904, 4.61, 8.821], [9.527, 7.464, 6.817], [1.681, 6.411, 9.22], [3.945, 2.78, 9.719], [8.868, 4.913, 3.972], [9.595, 9.852, 10.461]], "O": [[9.07, 5.192, 0.913], [7.123, 0.789, 1.38], [0.409, 4.559, 1.76], [5.67, 9.318, 2.199], [5.168, 7.034, 1.072], [8.288, 5.274, 6.316], [3.052, 5.804, 0.501], [1.927, 6.242, 2.749], [0.967, 0.622, 4.319], [7.097, 8.112, 6.625], [4.675, 7.424, 3.638], [2.449, 2.638, 0.698], [2.325, 6.956, 5.252], [5.683, 7.909, 9.214], [1.265, 8.221, 7.567], [10.596, 3.233, 4.68], [0.45, 7.437, 0.478], [6.92, 3.468, 4.585], [5.114, 5.164, 5.146], [2.203, 0.585, 9.945], [6.755, 5.348, 2.528], [0.025, 5.556, 7.811], [8.866, 7.864, 9.06], [0.285, 10.746, 8.312], [7.158, 6.034, 10.328], [3.574, 5.136, 8.931], [7.617, 8.133, 3.218], [2.467, 4.098, 6.015], [3.092, 8.49, 1.956], [4.262, 7.603, 6.576], [5.586, 10.597, 7.066], [7.975, 3.144, 0.0], [5.177, 2.526, 3.064], [7.519, 3.095, 7.798], [9.155, 9.09, 5.139], [6.008, 5.722, 7.891], [2.433, 2.901, 3.454], [9.988, 6.863, 2.969], [5.686, 1.284, 9.774], [7.398, 9.034, 0.304], [8.63, 2.947, 2.55], [0.368, 1.947, 2.059], [10.546, 1.293, 10.671], [4.099, 5.021, 2.727], [7.61, 0.056, 3.736], [10.511, 2.759, 7.349], [5.562, 4.207, 0.159], [10.797, 3.685, 9.9], [10.753, 5.951, 5.166], [3.694, 1.431, 5.418], [3.358, 0.159, 2.864], [0.591, 8.688, 3.744], [2.404, 2.352, 7.988], [2.995, 10.002, 7.276], [7.927, 0.556, 6.411], [8.087, 0.649, 9.34], [5.066, 2.827, 7.255], [5.277, 10.032, 4.687], [9.257, 9.672, 1.992], [2.37, 8.75, 9.989], [1.199, 10.22, 1.511], [2.912, 9.455, 4.805]], "Sr": [[4.782, 9.67, 10.769], [10.236, 0.521, 6.07]]}}, "structure_relaxed_by_dft": {"cubic_cell_side_angstrom": 10.77, "positions_angstrom": {"Al": [[1.683, 10.065, 3.433], [1.865, 9.874, 8.617], [5.502, 4.34, 3.53], [1.391, 1.049, 0.775], [7.234, 4.739, 0.797], [6.14, 7.442, 2.514], [1.725, 8.622, 0.854], [7.202, 1.519, 10.583], [2.557, 8.402, 6.304], [4.248, 9.338, 3.32], [7.412, 9.785, 2.074], [3.407, 2.747, 6.552], [3.695, 1.688, 3.62], [7.33, 7.718, 9.917], [3.608, 6.707, 2.071], [0.8, 2.21, 3.687], [9.487, 8.582, 3.383], [4.115, 10.532, 5.961], [10.435, 6.15, 1.443], [0.966, 6.926, 4.02], [5.733, 7.415, 7.471], [4.021, 6.53, 5.093]], "Hf": [[4.972, 5.888, 10.085], [0.648, 1.918, 8.862], [6.705, 1.219, 7.847], [7.099, 9.76, 5.473], [6.451, 4.29, 6.536], [0.564, 4.299, 6.23], [7.123, 1.843, 3.182], [2.391, 4.286, 1.901], [9.94, 3.099, 0.915]], "La": [[8.872, 4.616, 8.813], [9.526, 7.461, 6.799], [1.677, 6.392, 9.188], [3.924, 2.757, 9.687], [8.843, 4.892, 3.964], [9.577, 9.817, 10.443]], "O": [[9.047, 5.17, 0.877], [7.096, 0.79, 1.383], [0.38, 4.533, 1.815], [5.65, 9.297, 2.185], [5.168, 7.0, 1.077], [8.274, 5.253, 6.314], [3.045, 5.803, 0.49], [1.918, 6.228, 2.73], [0.976, 0.628, 4.318], [7.087, 8.076, 6.603], [4.658, 7.402, 3.631], [2.419, 2.64, 0.683], [2.311, 6.94, 5.23], [5.66, 7.887, 9.191], [1.246, 8.213, 7.535], [10.557, 3.227, 4.666], [0.444, 7.405, 0.471], [6.901, 3.441, 4.595], [5.102, 5.14, 5.135], [2.208, 0.585, 9.911], [6.743, 5.298, 2.521], [0.035, 5.54, 7.789], [8.844, 7.826, 9.034], [0.277, 10.71, 8.3], [7.136, 6.014, 10.296], [3.549, 5.09, 8.901], [7.599, 8.121, 3.219], [2.467, 4.097, 5.976], [3.088, 8.462, 1.953], [4.246, 7.581, 6.554], [5.577, 10.549, 7.037], [7.95, 3.122, 0.01], [5.162, 2.529, 3.051], [7.499, 3.091, 7.81], [9.137, 9.081, 5.128], [5.977, 5.7, 7.875], [2.421, 2.895, 3.427], [9.946, 6.847, 2.957], [5.66, 1.253, 9.752], [7.379, 9.007, 0.309], [8.613, 2.939, 2.551], [0.363, 1.919, 2.056], [10.516, 1.292, 10.637], [4.083, 5.007, 2.727], [7.592, 0.055, 3.732], [10.47, 2.759, 7.33], [5.544, 4.183, 0.144], [0.026, 3.694, 9.881], [10.719, 5.938, 5.147], [3.703, 1.434, 5.385], [3.342, 0.163, 2.832], [0.587, 8.667, 3.732], [2.393, 2.329, 7.932], [2.994, 9.979, 7.25], [7.908, 0.57, 6.39], [8.066, 0.631, 9.315], [5.062, 2.802, 7.229], [5.264, 9.992, 4.663], [9.235, 9.664, 1.992], [2.355, 8.724, 9.956], [1.192, 10.178, 1.494], [2.902, 9.437, 4.783]], "Sr": [[4.758, 9.681, 10.727], [10.203, 0.517, 6.058]]}}, "run_times": ["melt and quench on the learned potential PET-MAD-S 1.6 (with VASP's single points, to correct its pressure), 6 runs (101 atoms): 3,720 to 7,248 s each on 4 vCPUs (AMD EPYC, Intel Xeon).", "r²SCAN+rVV10 relaxation in VASP, 6 runs (101 atoms): 330 to 2,054 s each on 16 vCPUs (AMD EPYC).", "r²SCAN response to a field in VASP, 4 runs (101 atoms): 1,421 to 3,615 s each on 16 vCPUs (AMD EPYC).", "r²SCAN+rVV10 force constants in VASP, 4 runs (101 atoms): 1,158 to 1,304 s each on 16 vCPUs (AMD EPYC).", "r²SCAN+rVV10 elastic constants in VASP, 6 runs (101 atoms): 922 to 1,408 s each on 16 vCPUs (AMD EPYC, Intel Xeon).", "HSE06 levels in VASP, 4 runs (101 atoms): 208 to 315 s each on 16 vCPUs (AMD EPYC).", "r²SCAN optical spectrum in VASP, 4 runs (101 atoms): 834 to 1,377 s each on 16 vCPUs (AMD EPYC)."]}